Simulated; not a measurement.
{"formula": "TbTaO4", "space_group": "P2/c", "property": "quasiparticle band gap", "method": {"name": "G₀W₀ from r²SCAN, without phonons or spin–orbit coupling, but for the values that name the coupling", "program": "our DFT code", "known_error": "In our tests on 47 oxides of early transition metals, G₀W₀ from r²SCAN was nearly always too wide: by 0.3 eV on average against ten band gaps, and by 1.2 against 37 edges of absorption. With Ti, V or Cr that is probably partly because our basis is incomplete."}, "notes": ["The 4f electrons of Tb are held in the core, so this is the gap between the other bands, and any 4f level inside it is missed. There is no harder PAW file with that core, so every run has the usual one for Tb.", "Spin–orbit coupling on Ta can narrow the gap by tenths of an eV or more where its p or d states form a band edge, above all a degenerate one.", "Excitons absorb light below this gap: by some tens of meV in a covalent semiconductor, by up to several tenths of an eV in an oxide, and by 1 to 4 eV where molecular ions or separate groups, such as NO₂⁻ or VO₄³⁻, hold them.", "Our DFT code gives the quasiparticle levels, and our own scripts extrapolate them in plane waves and k-points and interpolate them onto a denser mesh of k-points.", "Coordinates of k are in the reciprocal axes of the conventional cell.", "The remaining notes are on the crystal's structure and ground state.", "Tb is calculated as trivalent, with its 4f electrons held in the core, so their moment and levels are left out. Its PAW file is pslibrary's, regenerated with an added f projector that was set by agreement with VASP.", "The ground state's values with spin–orbit coupling are our DFT code's without it, plus the changes that VASP finds in r²SCAN, since our DFT code can't add it with our PAW files that hold 4f electrons in the core."], "values": {"band_gap_eV": 6.29, "gap_type": "indirect", "valence_top_at": "Γ", "conduction_bottom_at": "near k = (0.35, 0.5, 0.35)", "least_direct_gap_eV": 6.73, "least_direct_gap_at": "near k = (0.34, 0.31, 0.32)", "numerical_error_eV": 0.08, "quasiparticle_weight_at_valence_top": 0.78, "quasiparticle_weight_at_conduction_bottom": 0.82, "gap_between_the_same_states_in_r²SCAN_eV": 4.57, "gap_between_the_same_states_with_bare_exchange_eV": 14.9, "band_gap_with_spin_orbit_eV": 6.24, "least_direct_gap_with_spin_orbit_eV": 6.68}, "measured": ["Measured on TbTaO4 (C2/c): band gap 4.0 eV (optical transmittance)."], "structure": {"cell": {"a": 5.13, "b": 5.462, "c": 5.323, "beta": 96.57}, "sites": [["Tb", "2e", 0, 0.2352, 0.25], ["Ta", "2f", 0.5, 0.6945, 0.25], ["O", "4g", 0.252, 0.0838, 0.6008], ["O", "4g", 0.2684, 0.4381, 0.9902]], "relaxed_in": "r²SCAN", "starting_structure": "a calculated one from the Materials Project"}, "ground_state": {"method": "r²SCAN", "program": "our DFT code", "energy_above_hull_meV_per_atom": 0, "band_gap_eV": 4.56, "band_gap_with_spin_orbit_eV": 4.51, "magnetic_order_without_4f_moments": "none"}, "notes_on_the_results": {"notes": ["On 32 k-points, with the screening and the empty bands cut off at 100 eV, G₀W₀'s gap is an unconverged 5.91 eV. Extrapolating the mesh, from 16 and 32 points, changes that by +0.01 eV. Extrapolating the basis, by runs with harder PAW files and cutoffs of up to 260 eV on a coarser mesh, and by a remainder that is fitted to higher cutoffs in small cells, changes it by +0.37 eV. An edge lies between the mesh's points, where the correction is interpolated. The numerical error is about ±0.08 eV, mostly from the basis.", "The gap with spin–orbit coupling is G₀W₀'s, less the 0.05 eV that the coupling takes from the gap in VASP's r²SCAN on this structure. That is only an estimate. The least direct gap with it is estimated in the same way. The coupling can't be added in our DFT code, since our PAW files with 4f electrons in the core are only scalar-relativistic.", "The remaining notes are on the crystal's structure and ground state.", "Tb's filled 4f level can really lie above the anions' bands, and narrow the gap greatly. Tb₂O₃'s measured optical gap is 3.8 eV (quoted by Gillen et al., arXiv:1208.0503), while in our test HSE06 gave 5.1 with Tb's 4f shell frozen."]}, "run_times": {"this_property": ["Our DFT code, G₀W₀@r²SCAN quasiparticle energies with their ground state, 6 runs (12 atoms): from 9 s (4 k-points, 384 bands, 100 eV screening cutoff) to 72 s (4 k-points, 1,473 bands, 260 eV screening cutoff) on 4 vCPUs (AMD EPYC), summing to 3.0 min.", "Our DFT code, r²SCAN single point with band energies (12 atoms, 72 k-points, bands at 10 k-points): 6 s on 4 vCPUs (AMD EPYC).", "Together these used 12 vCPU-minutes."]}}